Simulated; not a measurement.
{"formula": "CsKV2Cl8", "space_group": "R-3", "property": "refractive index and optical absorption", "method": {"name": "r²SCAN+U+rVV10 by independent particles, moved to HSE06's gap, without excitons, local fields, phonons or spin–orbit coupling", "program": "dft", "known_error": "We have no test on magnets, and in our tests on 54 other crystals with direct gaps over 1.2 eV, it missed the refractive index measured below the gap by 3% on average."}, "notes": ["In a magnet one shift for all transitions is crude, and those within an ion's own shell, which colour many such crystals, are missing.", "The onsets share the error of HSE06's gap. In our tests on 44 magnetic insulators of 3d metals, HSE06 missed the measured gap, mostly an edge of absorption, by 0.7 eV on average, and was usually too wide.", "Coordinates of k are in the reciprocal axes of the conventional cell.", "The remaining notes are on the crystal's structure and ground state.", "In our tests on five chlorides and bromides, the gap in r²SCAN with a U was up to 1.5 eV too narrow.", "r²SCAN+U+rVV10 can choose the wrong magnetic order, or give one to a crystal that really has none."], "caution": "The crystal's structure or ground state is in some doubt; see the notes after the results.", "values": {"refractive_index_at_long_wavelengths": 1.68, "electronic_permittivity": 2.84, "refractive_index_at_589_nm": 1.72, "birefringence_at_long_wavelengths": 0.003, "birefringence_at_589_nm": 0.004, "abbe_number": 26, "onset_of_direct_absorption_at_1_per_μm_eV": 3.63, "onset_above_band_gap_eV": 0.03, "onset_of_direct_absorption_at_10_per_μm_eV": 3.74, "direct_absorption_at_589_nm_per_μm": 0, "efficiency_of_an_ideal_solar_cell_0.5_μm_thick_by_direct_absorption_percent": 0.8}, "structure": {"cell": {"a": 6.731, "c": 28.022}, "sites": [["Cs", "3a", 0, 0, 0], ["K", "3b", 0, 0, 0.5], ["V", "6c", 0, 0, 0.2548], ["Cl", "6c", 0, 0, 0.3345], ["Cl", "18f", -0.0037, 0.3809, 0.4375]], "relaxed_in": "r²SCAN+U+rVV10 (U = 1 eV on V)", "starting_structure": "a calculated one from the Alexandria database"}, "ground_state": {"method": "r²SCAN+U+rVV10", "program": "dft", "energy_above_hull_meV_per_atom": 86, "magnetic_order": "ferromagnetic", "kind_of_order_is_decided_in_this_method": false}, "notes_on_the_results": {"notes": ["Every transition is moved up by 1.29 eV, which makes the least direct gap 3.61 eV, as in HSE06. That is also its band gap, to within 0.02 eV.", "The transition across r²SCAN+U+rVV10's least direct gap, at a point near k = (0.45, −0.43, 1.24), is weak: its Kane energy 2|p|²/m is 0.02 eV, as a mean over polarisations (0.02 across c and 0.03 along c). That is summed over the 2 transitions within about 0.03 eV of the lowest. The first transition at that point whose mean Kane energy is 1 eV or more lies 2.84 eV higher.", "The polarisations' onsets lie close together: their spread, from where one reaches 1 per μm to where all do, is 0.01 eV.", "Up to 11 eV, the mean ε₂, smoothed by 0.1 eV, has 6 peaks, of which the lowest in energy and the most prominent are 1.0 at 3.8 eV, 2.0 at 5.7 eV, 3.5 at 7.1 eV and 3.5 at 7.8 eV.", "The remaining notes are on the crystal's structure and ground state.", "The magnetic order is undecided, since the lowest states are too close to rank with confidence.", "The gap depends on the order: in r²SCAN+U+rVV10 and on the same k-points, another state, with opposed spins and no net moment, has a gap that is 0.05 eV wider."]}, "run_times": {"this_property": ["HSE06 single point with band energies (12 atoms, 25 k-points, bands at 5 k-points, spin-polarised): 50 s on 16 vCPUs (Intel Xeon).", "r²SCAN+U+rVV10 single point with independent-particle optics (12 atoms, 128 k-points, 127 bands, k·p interpolation between the k-points, spin-polarised): 55 s on 16 vCPUs (Intel Xeon).", "r²SCAN+U+rVV10 single point with independent-particle optics (12 atoms, 128 k-points, 1 k-point for the optics, 34 empty bands, spin-polarised): 42 s on 16 vCPUs (Intel Xeon).", "Together these used 39 vCPU-minutes."]}}